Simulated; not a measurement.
{"material": "rutile TiO₂ with 1 In for Ti and 1 Ta for Ti in 16 formula units, in the lowest arrangement found, stress-free", "wanted": "its energy against competing phases", "series": ["rutile TiO₂ with 1 M for Ti and 1 Ta for Ti in 16 formula units, in the lowest arrangement found, stress-free: M changes", "rutile TiO₂ with n times 1 In for Ti and 1 Ta for Ti, in the lowest arrangement found, stress-free: the share changes", "rutile TiO₂ with 1 In for Ti in 16 formula units, made neutral, in the lowest arrangement found, stress-free: what makes it neutral changes", "rutile TiO₂ with 1 In for Ti and 1 M for Ti in 16 formula units, in the lowest arrangement found, stress-free: M changes"], "method": "Plane-wave PAW DFT in VASP 6.6.1 (a patched build, r10), at 0 K and without spin, in a neutral periodic cell, Ti₁₄InTaO₃₂. It has a cutoff of 600 eV, mostly the GW potentials, a correction for Pulay stress, and 8 k-points, moved a quarter of a step off Γ. The learned potential PET-MAD relaxed all 6 distinct arrangements of the added and missing atoms. It then searched for distortions from 190 shaken starts, and PBEsol relaxed its lowest 6 minima and went on from the lowest. The arrangements had two searches, of which the second and longer favoured symmetric ones, and replaced the first only if PBEsol put it 3 meV per formula unit lower. Each functional relaxed the atoms and the lattice itself, and went on downhill wherever a vibration at Γ was unstable, alone or with a strain, whose stiffness was taken from the learned potential. So only distortions with this cell's period were tried. Each other phase has its own search and relaxations, in a cell and on a k-mesh of its own. The α-PbO₂-type cell had no test of its vibrations in DFT. HSE06's energies are for the r²SCAN+rVV10 structures, as PBEsol's on a fine k-mesh plus the hybrid's change from it on a coarse one.", "definitions": "A formula unit is that of the undoped host, TiO₂, with its share of any added or missing atoms. Energies have no zero-point or thermal part, and no surfaces. A cell's framework is the bonds of the cations on Ti's sites, up to 1.3 times each one's mean length. The cell counts as its phase while it keeps most of the ideal framework's bonds, gains few others, and keeps roughly its shape, so it may be tilted, distorted, or rebuilt around a dopant. Coordinations are Hoppe's effective ones.", "known_errors": ["Against measurements, where the first method is judged by marks that were set beforehand.", "The enthalpy from undoped rutile to anatase, brookite and α-PbO₂-type TiO₂, in r²SCAN+rVV10, PBEsol, the LDA and HSE06: 3 changes are off by 169%, 287%, 240% and 305% of their mean size (mark 50%); the sign is right in 0, 0, 0 and 0 of 3 (mark 100%). That misses.", "Every method here puts undoped anatase, brookite and α-PbO₂-type TiO₂ below rutile, though all three are measured to lie above it.", "In four cases, finer k-meshes moved these energies by up to 1.5 meV per formula unit (6% of that difference), and HSE06's by up to 4 meV (1% of that one).", "A doped cell is one arrangement, and not an average over them. So the arrangement, and the cell's shape, can decide the sign of a change, and of a trend with the share.", "The learned potential slightly favours polar forms. Of the first 135 cells that were searched again from another seed, two ended lower, by 1 and 4 meV per formula unit. "], "the anatase phase's energy over the rutile one's, in meV per formula unit": {"r²SCAN+rVV10": 19.7, "PBEsol": -40.9, "LDA": -11.5, "HSE06": -73.1, "methods_agree_on_the_sign": "no"}, "the α-PbO₂-type phase's energy over the rutile one's, in meV per formula unit": {"r²SCAN+rVV10": -35.5, "PBEsol": -29.9, "LDA": -37.1, "HSE06": -18.1, "methods_agree_on_the_sign": "yes"}, "changes": {"from": "rutile TiO₂, stress-free", "the anatase phase's energy over the rutile one's, in meV per formula unit": {"r²SCAN+rVV10": 24.0, "PBEsol": 21.9, "LDA": 23.1, "HSE06": 18.2, "methods_agree_on_the_sign": "yes"}, "the α-PbO₂-type phase's energy over the rutile one's, in meV per formula unit": {"r²SCAN+rVV10": -8.9, "PBEsol": -7.5, "LDA": -8.6, "HSE06": -11.9, "methods_agree_on_the_sign": "yes"}}, "each_phase_in_r²SCAN+rVV10": {"rutile": {"space_group": "Cm", "a_b_c_A": [4.616, 4.616, 2.98], "volume_per_formula_unit_A3": 31.74, "mean_bond_A_and_coordination": {"Ti": [1.956, 5.9], "In": [2.111, 6.0], "Ta": [1.976, 6.0]}, "framework's_bonds": {"ideal": 96, "lost": 0, "new": 0}, "largest_shift_from_an_ideal_site_A": 0.18, "HSE06_gap_eV": 3.4}, "anatase": {"space_group": "Pm", "a_b_c_A": [3.8, 3.79, 9.684], "volume_per_formula_unit_A3": 34.87, "mean_bond_A_and_coordination": {"Ti": [1.949, 5.9], "In": [2.089, 5.8], "Ta": [1.962, 5.8]}, "framework's_bonds": {"ideal": 96, "lost": 0, "new": 0}, "largest_shift_from_an_ideal_site_A": 0.2, "HSE06_gap_eV": 3.69}, "α-PbO₂-type": {"space_group": "P1", "a_b_c_A": [4.568, 5.537, 4.925], "volume_per_formula_unit_A3": 31.14, "mean_bond_A_and_coordination": {"Ti": [1.94, 5.5], "Ta": [1.975, 5.7], "In": [2.12, 5.9]}, "framework's_bonds": {"ideal": 96, "lost": 0, "new": 0}, "largest_shift_from_an_ideal_site_A": 0.21, "HSE06_gap_eV": 4.27}}, "run_times": ["a search with the learned potential PET-MAD, 3 runs (48 atoms): 145 to 268 s each on 16 vCPUs (AMD EPYC).", "a search with the learned potential PET-MAD, 3 runs (48 atoms): 228 to 363 s each on 32 vCPUs (AMD EPYC, Intel Xeon).", "PBEsol relaxation in VASP, 22 runs (48 atoms): 159 to 1,270 s each on 32 vCPUs (AMD EPYC, Intel Xeon).", "PBEsol forces on displaced atoms in VASP, 21 runs (48 atoms): 1,328 to 4,937 s each on 32 vCPUs (AMD EPYC, Intel Xeon).", "r²SCAN+rVV10 relaxation in VASP, 5 runs (48 atoms): 476 to 3,019 s each on 32 vCPUs (AMD EPYC, Intel Xeon).", "PBEsol permittivity and Born charges by perturbation theory in VASP, 3 runs (48 atoms): 3,601 to 4,604 s each on 32 vCPUs (AMD EPYC, Intel Xeon).", "r²SCAN+rVV10 forces on displaced atoms in VASP, 14 runs (48 atoms): 1,112 to 3,239 s each on 32 vCPUs (AMD EPYC, Intel Xeon).", "r²SCAN+rVV10 relaxation under constant forces in VASP, 8 runs (48 atoms): 1,005 to 3,427 s each on 32 vCPUs (AMD EPYC, Intel Xeon).", "r²SCAN+rVV10 levels on a fine mesh in VASP (48 atoms): 1,381 s on 32 vCPUs (Intel Xeon).", "PBEsol relaxation under constant forces in VASP, 4 runs (48 atoms): 409 to 1,303 s each on 32 vCPUs (AMD EPYC, Intel Xeon).", "PBEsol levels on a fine mesh in VASP, 4 runs (48 atoms): 923 to 1,743 s each on 32 vCPUs (AMD EPYC).", "LDA relaxation in VASP, 3 runs (48 atoms): 173 to 1,135 s each on 32 vCPUs (AMD EPYC, Intel Xeon).", "LDA forces on displaced atoms in VASP, 5 runs (48 atoms): 241 to 2,587 s each on 32 vCPUs (AMD EPYC).", "LDA permittivity and Born charges by perturbation theory in VASP (48 atoms): 3,428 s on 32 vCPUs (Intel Xeon).", "LDA relaxation under constant forces in VASP, 4 runs (48 atoms): 679 to 1,260 s each on 32 vCPUs (AMD EPYC).", "LDA levels on a fine mesh in VASP (48 atoms): 1,505 s on 32 vCPUs (Intel Xeon).", "HSE06 single point in VASP, 3 runs (48 atoms): 3,988 to 8,618 s each on 32 vCPUs (AMD EPYC).", "dielectric-dependent hybrid single point in VASP (48 atoms): 3,566 s on 32 vCPUs (AMD EPYC)."]}